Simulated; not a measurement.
{"formula": "Sc6CoGa2", "space_group": "P-62m", "property": "optical response and colour of a metal", "method": {"name": "r²SCAN", "program": "dft", "known_error": "In our tests on 21 metals, its reflectance near 633 nm missed the measured one by 4 percentage points in the median, but by 19 to 28 in copper, TiN and AuAl₂, and in an earlier test by 38 in VN."}, "notes": ["The spectrum is that of independent particles, without local fields or spin–orbit coupling. The free electrons' damping isn't calculated, but taken as 0.1 eV. The transitions between bands are smeared by 0.1 eV, and their lifetimes, which would smooth peaks and dips, are left out.", "A reflectance is a flat surface's at normal incidence, and the colour is that of its mirror reflection in daylight. They and ε are means over polarisations. The film is free-standing and has that mean ε, and the sunlight is AM1.5G. The sphere is far smaller than the wavelength, and a value for a range is a mean over photon energy.", "These are the figures of the magnetic order that is given, and can change much with that order. The plasma energy and colour can be far off if the moments are false.", "The lowest plasmon is taken as the first energy at which ε₁ rises through zero with an ε₂ under 2, or under 5 if that zero is sharp. The strongest peak of energy loss can lie far higher. Over 8 eV ε₁ often grazes zero, so the plasmon can be many eV wide, and another zero could have counted. Its energy hasn't been tested against measurement.", "The remaining notes are on the crystal's structure and ground state.", "r²SCAN puts the magnetic metals Cr, Fe and Co too low in energy beside many of their compounds, so one that has been made can seem unstable, most of all where that element is among its competing phases.", "r²SCAN can give a metal moments that are too large, or that the real one lacks, and can choose the wrong order."], "structure": {"cell": {"a": 7.861, "c": 3.426}, "sites": [["Sc", "3f", 0.3974, 0, 0], ["Sc", "3g", 0.7514, 0, 0.5], ["Co", "1a", 0, 0, 0], ["Ga", "2d", "1/3", "2/3", 0.5]], "relaxed_in": "r²SCAN", "starting_structure": "a calculated one from the Alexandria database"}, "values": {"unscreened_plasma_energy_of_free_electrons_eV": 2.67, "least_unscreened_plasma_energy_over_polarisations_eV": 1.64, "polarisation_of_plasmon_and_onset": "along c", "lowest_plasmon_eV": 13.86, "interband_onset_eV": null, "reflectance_percent": {"450 nm": 44, "550 nm": 46, "633 nm": 50, "650 nm": 50}, "permittivity_at_633_nm": {"ε1": 0.62, "ε2": 17}, "interband_ε2": {"0.5 eV": 44, "0.75 eV": 27, "1 eV": 26, "1.25 eV": 25, "1.5 eV": 20, "2 eV": 16, "3 eV": 12, "5 eV": 7.2}, "colour_CIELAB": {"L*": 74, "a*": 2, "b*": 3, "C*": 4}, "sunlight_absorbed_by_an_opaque_piece_percent": 48, "daylight_through_a_10_nm_film_percent": 31, "width_of_hyperbolic_range_eV": 0.0, "absorption_of_a_small_sphere_in_water_um2_per_um3": {"400 to 700 nm": 18, "700 to 1350 nm": 5.9}, "mean_interband_ε2_from_800_to_2500_nm": 26}, "ground_state": {"method": "r²SCAN", "program": "dft", "energy_above_hull_meV_per_atom": 53, "magnetic_order": "ferromagnetic"}, "notes_on_the_results": {"notes": ["The free electrons' plasma energy is 2.67 eV (1.6 across c and 4.0 along c). The plasmon is given for light polarised along c, where the crystal conducts best. That polarisation's ε₁ first rises through zero at 1.83 eV, but with an ε₂ of 14 that is too damped to count as a plasmon. The lowest zero that is sharp, or has little loss, is the plasmon at 13.86 eV.", "For light polarised along c, the ε₂ of the transitions between bands is already over 1 at 0.3 eV, the lowest energy that is looked at, so no onset is given. A clear window, in which it stays under 1 just above the plasmon, is looked for only where the plasmon lies under 5 eV.", "At 633 nm, depending on the polarisation, it reflects 51% across c and 48% along c, a contrast of 3 points.", "The absorption of a small sphere of it in water has no strong, clear peak between 0.5 and 5 eV, but rises to 69 μm² per μm³ by 5 eV. The sphere's plasmon needs ε₁ near −3.5 and a small ε₂.", "From 0.3 eV, the lowest energy that is looked at, to 1.83 eV, ε₁ is negative for one polarisation and positive for another, and that is the widest of several such stretches. But to count as hyperbolic it has to be larger in size than ε₂ in both, and no such range is 0.05 eV wide. Within that stretch it comes nearest at 1.20 eV, where ε is 12 + 27i across c and −12 + 26i along c."]}, "run_times": {"this_property": ["r²SCAN single point with independent-particle optics (9 atoms, 735 k-points, 147 bands, k·p interpolation between the k-points, spin-polarised): 81 s on 16 vCPUs (AMD EPYC)."]}}